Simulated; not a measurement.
{"formula": "SiC", "space_group": "P3m1", "property": "relaxed structure and formation energy", "method": {"name": "r²SCAN", "program": "our DFT code", "known_error": "On alloys and other crystals with few anions or none in our tests, it missed measured formation enthalpies by 0.05 eV per atom and volumes by 1.5% on average. Its competing phases and elements may have used one too. Put on one zero, their energies agreed within 0.13 meV per atom in nine of ten, but about one magnetic run in fifty ended in another state."}, "notes": ["A learned potential took the relaxation's first steps, and DFT finished it. No distortion of lower symmetry was looked for, except any that an order of spins or orbitals brings, so the crystal may be unstable against one.", "The hull is built from a list of measured and predicted phases of these elements, in the same method. Most of those were relaxed by a learned potential and then loosely by DFT, which in a few left the potential's cell as it was.", "A label such as Si1 counts that element's sites, in the structure's order.", "The formation energy is relative to diamond Si and graphite.", "The list of phases keeps few compounds that are far from stable, so others may well be bound, and the lowest mixture would then be lower.", "The gap in r²SCAN is typically 20 to 30% too narrow, by our tests."], "caution": "Some of these results are doubtful; see the notes after them.", "structure": {"cell": {"a": 3.078, "c": 47.85}, "sites": [["Si", "1a", 0, 0, 0], ["Si", "1a", 0, 0, 0.1053], ["Si", "1a", 0, 0, 0.2106], ["Si", "1a", 0, 0, 0.3159], ["Si", "1a", 0, 0, 0.5264], ["Si", "1a", 0, 0, 0.6842], ["Si", "1a", 0, 0, 0.8947], ["Si", "1b", "1/3", "2/3", 0.0527], ["Si", "1b", "1/3", "2/3", 0.2632], ["Si", "1b", "1/3", "2/3", 0.4211], ["Si", "1b", "1/3", "2/3", 0.6316], ["Si", "1b", "1/3", "2/3", 0.7368], ["Si", "1b", "1/3", "2/3", 0.8421], ["Si", "1c", "2/3", "1/3", 0.1579], ["Si", "1c", "2/3", "1/3", 0.3684], ["Si", "1c", "2/3", "1/3", 0.4737], ["Si", "1c", "2/3", "1/3", 0.579], ["Si", "1c", "2/3", "1/3", 0.7895], ["Si", "1c", "2/3", "1/3", 0.9474], ["C", "1a", 0, 0, 0.0395], ["C", "1a", 0, 0, 0.1447], ["C", "1a", 0, 0, 0.25], ["C", "1a", 0, 0, 0.3553], ["C", "1a", 0, 0, 0.5659], ["C", "1a", 0, 0, 0.7238], ["C", "1a", 0, 0, 0.9342], ["C", "1b", "1/3", "2/3", 0.0922], ["C", "1b", "1/3", "2/3", 0.3028], ["C", "1b", "1/3", "2/3", 0.4607], ["C", "1b", "1/3", "2/3", 0.671], ["C", "1b", "1/3", "2/3", 0.7763], ["C", "1b", "1/3", "2/3", 0.8816], ["C", "1c", "2/3", "1/3", 0.1975], ["C", "1c", "2/3", "1/3", 0.4079], ["C", "1c", "2/3", "1/3", 0.5132], ["C", "1c", "2/3", "1/3", 0.6185], ["C", "1c", "2/3", "1/3", 0.8291], ["C", "1c", "2/3", "1/3", 0.987]], "relaxed_in": "r²SCAN", "before_relaxation": {"source": "a measured one from the Crystallography Open Database", "space_group": "P3m1", "cell": {"a": 3.079, "c": 47.849}, "sites": [["Si", "1a", 0, 0, 0], ["Si", "1a", 0, 0, 0.105], ["Si", "1a", 0, 0, 0.21], ["Si", "1a", 0, 0, 0.316], ["Si", "1a", 0, 0, 0.526], ["Si", "1a", 0, 0, 0.684], ["Si", "1a", 0, 0, 0.894], ["Si", "1b", "1/3", "2/3", 0.052], ["Si", "1b", "1/3", "2/3", 0.263], ["Si", "1b", "1/3", "2/3", 0.421], ["Si", "1b", "1/3", "2/3", 0.631], ["Si", "1b", "1/3", "2/3", 0.737], ["Si", "1b", "1/3", "2/3", 0.842], ["Si", "1c", "2/3", "1/3", 0.158], ["Si", "1c", "2/3", "1/3", 0.368], ["Si", "1c", "2/3", "1/3", 0.473], ["Si", "1c", "2/3", "1/3", 0.579], ["Si", "1c", "2/3", "1/3", 0.789], ["Si", "1c", "2/3", "1/3", 0.947], ["C", "1a", 0, 0, 0.039], ["C", "1a", 0, 0, 0.144], ["C", "1a", 0, 0, 0.25], ["C", "1a", 0, 0, 0.355], ["C", "1a", 0, 0, 0.566], ["C", "1a", 0, 0, 0.723], ["C", "1a", 0, 0, 0.934], ["C", "1b", "1/3", "2/3", 0.092], ["C", "1b", "1/3", "2/3", 0.302], ["C", "1b", "1/3", "2/3", 0.46], ["C", "1b", "1/3", "2/3", 0.671], ["C", "1b", "1/3", "2/3", 0.776], ["C", "1b", "1/3", "2/3", 0.881], ["C", "1c", "2/3", "1/3", 0.197], ["C", "1c", "2/3", "1/3", 0.408], ["C", "1c", "2/3", "1/3", 0.513], ["C", "1c", "2/3", "1/3", 0.618], ["C", "1c", "2/3", "1/3", 0.829], ["C", "1c", "2/3", "1/3", 0.987]]}}, "values": {"formation_energy_eV_per_atom": -0.299, "energy_above_hull_meV_per_atom": 0, "cohesive_energy_eV_per_atom": 6.44, "band_gap_eV": 2.34, "gap_is_direct": false, "least_direct_gap_eV": 3.52, "density_g_per_cm3": 3.22, "volume_Å3_per_atom": 10.33, "magnetic_order": "none", "dimensions_of_bonding": 3, "is_polar": true, "nearest_neighbours_Å": {"Si–C": 1.88}, "neighbours": {"Si1, Si2, Si3, Si4, Si5, Si6, Si7, Si8, Si9, Si10, Si11, Si12, Si13, Si14, Si15, Si16, Si17, Si18 and Si19": "4 C at 1.88 to 1.89 Å [SiC₄ tetrahedron]", "C1, C2, C3, C4, C5, C6, C7, C8, C9, C10, C11, C12, C13, C14, C15, C16, C17, C18 and C19": "4 Si at 1.88 to 1.89 Å"}, "shortest_distances_of_other_pairs_Å": {"Si–Si": 3.08}, "lowest_mixture_of_other_formulas": [{"formula": "C", "share_of_atoms": 0.5}, {"formula": "Si", "share_of_atoms": 0.5}], "energy_above_that_mixture_meV_per_atom": -299}, "measured": ["Measured at an unlisted temperature: a = 3.079 Å and c = 47.849 Å (Ramsdell and Mitchell, American Mineralogist 38, 56, 1953; COD 9000053). The relaxed volume is 0.1% smaller. In the measured cell, the relaxed fractional coordinates put every atom within 0.03 Å of its measured place.", "Measured on SiC (hexagonal, P63mc): band gap 2.86 eV (single crystal).", "Measured on SiC (phase not stated): band gap 3.2 eV.", "Measured on SiC (6H, P63mc): band gap 3.0 eV (UV-Vis-NIR transmission).", "Measured on SiC (β (cubic), F-43m): cohesive energy 6.34 eV per atom.", "Measured on SiC (phase not stated): cohesive energy 283 kcal/mol (heat of vaporization).", "Measured on SiC (phase not stated): cohesive energy 283 kcal/mol, or 6.14 eV per atom (heat of vaporization).", "Measured on SiC (α (hexagonal), P63mc): density 3.21 g/cm³.", "Measured on SiC (phase not stated): density 3.217 g/cm³ (298 K).", "Measured on SiC (phase not stated): density 3.17 g/cm³ (298 K, synthetic).", "Measured on SiC (cubic, beta, F-43m): formation enthalpy -65.3 kJ/mol (298.15 K).", "Measured on SiC (3C, F-43m): formation enthalpy -62.7 kJ/mol (298 K).", "Measured on SiC (cubic, F-43m): formation enthalpy -66.9 kJ/mol, or -0.347 eV/atom (298 K).", "Measured on SiC (3C, F-43m): smallest direct gap 6.0 eV (298 K).", "Measured on SiC (cubic, F-43m): smallest direct gap 6.0 eV (300 K).", "Measured: volume 10.34 Å³/atom (diffraction)."], "notes_on_the_results": {"notes": ["Another structure of this formula, a measured one (COD 9010158) in space group P6_3mc, is level with the crystal, and has nearly the same volume.", "Another structure of this formula is level with the crystal within the error of its estimate. The estimate rests on a stored DFT result in VASP's r²SCAN, shifted by a fit to the scale of our DFT code's r²SCAN. Only the shift depends on a structure that a learned potential relaxed.", "No moments survive from a start with parallel spins.", "The band gap is indirect, from Γ to M. The least direct gap lies at a point near k = (0.5, 0, 0.27). Here k is in the reciprocal axes of the conventional cell."]}, "run_times": {"relaxation_and_ground_state": ["The learned potential PET-MAD, first guess at the structure, which DFT may not use (38 atoms): 16 s on 4 vCPUs (Intel Xeon).", "Our DFT code, r²SCAN single point, 2 runs (38 atoms): 20 s (144 k-points) and 30 s (64 k-points, spin-polarised) on 4 vCPUs.", "Our DFT code, r²SCAN relaxation (38 atoms, 64 k-points, 4 steps): 3 s on one H100 GPU.", "Our DFT code, r²SCAN single point with band energies, 5 runs (38 atoms, 64 k-points): from 14 s (bands at 2 k-points) to 73 s (bands at 38 k-points) on 4 vCPUs, summing to 3.6 min.", "Together these used 19 vCPU-minutes and 3 s of an H100."]}}